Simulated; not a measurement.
{"formula": "RbAuSe2", "space_group": "P4/mbm", "property": "orbital make-up of the electronic states", "method": {"name": "r²SCAN+rVV10, with Löwdin's projections of the states", "program": "our DFT code", "known_error": "In our tests on 61 crystals, our DFT code and VASP agreed within 0.05 eV on a centre and 1 point on a share nine times in ten, but another choice of orbitals often changes a share by 10 to 60% of itself, and typically moves a centre by 0.1 eV, or by 0.3 for an early metal's d and 0.7 for a metal's p."}, "notes": ["Our DFT code projects the states on free atoms' orbitals, made orthogonal by Löwdin's method, and our own script averages over energy, so counts and shares are approximate.", "A shell's centre is the mean energy of the middle 80% of its filled states, over all its element's atoms, and its marks are the means around their 10% and 90% points. Its count includes its share of the bonds, so a formally empty shell has one too.", "Energies are from the valence-band top, and states are counted down to −12 eV, or −17 for Rb 4p and Se 4p. A shell may have gaps between its marks, so its centre is a mean and needn't be a level. Weight in a distant band can pull a mark far out, and the centre too.", "The shares of the highest filled and the lowest empty state are means over any states that are degenerate with them. Those within 0.3 eV can differ, since a flatter band nearby can outweigh that state.", "The rest of the states lies in shells that aren't named, such as most elements' outer s, or in no orbital, as between the atoms. Most metals' empty p shells aren't projected on, so their neighbours' counts and shares take in part of that weight.", "These states are calculated without spin–orbit coupling, which would split Au 5d, Rb 4p and Se 4p.", "The remaining notes are on the crystal's structure and ground state.", "The gap in r²SCAN+rVV10 is typically 20 to 30% too narrow, by our tests."], "caution": "The crystal's structure or ground state is in some doubt; see the notes after the results.", "structure": {"cell": {"a": 7.891, "c": 3.706}, "sites": [["Rb", "2a", 0, 0, 0], ["Au", "2d", 0, 0.5, 0], ["Se", "4h", 0.1488, 0.6488, 0.5]], "relaxed_in": "r²SCAN+rVV10", "starting_structure": "a calculated one, made by putting other elements into a structure from the Materials Project or the Crystallography Open Database and relaxing it with the learned potential PET-OMat"}, "values": {"filled_shells": {"Rb 4p": {"electrons_per_atom": 6.0, "centre_eV": -10.5, "lower_mark_eV": -10.8, "upper_mark_eV": -10.3}, "Au 5d": {"electrons_per_atom": 9.2, "centre_eV": -4.2, "lower_mark_eV": -5.6, "upper_mark_eV": -2.4}, "Se 4p": {"electrons_per_atom": 4.7, "centre_eV": -1.98, "lower_mark_eV": -5.3, "upper_mark_eV": -0.4}}, "shares_within_0.3_eV_of_the_valence_band_top_percent": {"Se 4p": 85, "Au 5d": 12, "the rest": 2}, "shares_within_0.3_eV_of_the_conduction_band_bottom_percent": {"Se 4p": 68, "Au 5d": 21, "the rest": 10}, "shares_of_the_highest_filled_state_percent": {"Se 4p": 84, "Au 5d": 14, "the rest": 2}, "shares_of_the_lowest_empty_state_percent": {"Se 4p": 67, "Au 5d": 20, "the rest": 13}}, "ground_state": {"method": "r²SCAN+rVV10", "program": "our DFT code", "energy_above_hull_meV_per_atom": 0, "magnetic_order": "none"}, "notes_on_the_results": {"notes": ["The highest energy at which Rb 4p holds most of the states is −10.15 eV, and the next band begins 4.00 eV above that.", "The remaining notes are on the crystal's structure and ground state.", "Learned potentials relaxed some other structures of this formula and put them higher, and DFT didn't calculate them, so one may still be lower."]}, "run_times": {"this_property": ["Our DFT code, r²SCAN+rVV10 single point with density of states (8 atoms, 112 k-points, 735-point k-mesh for the density of states): 9 s on 16 vCPUs (Intel Xeon)."]}}